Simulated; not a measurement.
{"formula": "Nb2O5", "space_group": "C2/c", "property": "point defect", "of": {"defect": "Mo on Nb's site"}, "method": {"name": "HSE06 supercell at one k-point, with the atoms relaxed from where r²SCAN left them after a search in PBEsol, and corrected for its size, with r²SCAN's changes of energy in a larger supercell of 168 atoms", "program": "VASP 6.6.1, with our DFT code for the band gap and the permittivities, and pydefect 0.10.1 for the correction", "known_error": "Twenty donors' levels were 0.13 eV from measured ones on average, but the eight deeper than 0.1 eV were 0.3 off and the worst 1.2; those tests had no larger supercell and no relaxation in the hybrid."}, "notes": ["Charges from +1 to −3 were calculated, in a supercell of 70 atoms whose images lie 9.7 Å apart. There, at one mean-value k-point, away from Γ, VASP relaxed 39 defect structures with PBEsol, and then, with r²SCAN, the best at each charge that the defect held. A relaxation stops, often at its first step in the second functional, once it is predicted to gain under 4 meV more in the first or 8 meV in the second, and that gain is counted. One that runs out of steps may have up to 50 meV left. The size correction (after Kumagai and Oba) uses a static permittivity of 17 to 58 by axis.", "Where Mo has a partly filled d or f shell, its levels are less sure, since its starting structures and spins are r²SCAN's, and a hybrid too can misplace such a shell.", "Each charge's spin was chosen in PBEsol, at a k-point that splits degenerate levels, so a higher one may be the true one. Only the nearest neighbours are listed, so longer bonds may be left out.", "The remaining notes are on the crystal's structure and ground state.", "In a wide-gap oxide of Ti, V, Nb, Ta, Mo or W, the gap in r²SCAN is typically 0 to 15% below the measured edge of absorption, by our tests."], "caution": "Some of these results are doubtful; see the notes after them.", "values": {"host_band_gap_eV": 4.1, "stable_charges": [1, 0, -1, -2], "transition_levels": [{"charges": "+1/0", "above_valence_band_eV": 3.0, "below_conduction_band_eV": 1.1}, {"charges": "0/-1", "above_valence_band_eV": 3.57, "below_conduction_band_eV": 0.53}, {"charges": "-1/-2", "above_valence_band_eV": 3.58, "below_conduction_band_eV": 0.52}], "capture_of_a_carrier": {"charge_before": 0, "captures": "hole", "zero_phonon_line_eV": 3.0, "relaxation_energy_eV": 0.97, "mean_phonon_energy_meV": 84, "huang_rhys_factor": 11.5, "classical_barrier_to_nonradiative_capture_eV": 1.05, "emission_peak_if_radiative_eV": 2.02, "emission_width_at_300_K_eV": 0.7}}, "structure": {"cell": {"a": 12.795, "b": 4.893, "c": 5.579, "beta": 104.56}, "sites": [["Nb", "8f", 0.1403, 0.2423, 0.251], ["O", "4e", 0, 0.1058, 0.25], ["O", "8f", 0.1099, 0.4453, 0.9733], ["O", "8f", 0.2055, 0.07, 0.6281]], "relaxed_in": "r²SCAN", "starting_structure": "a measured one from the Crystallography Open Database"}, "ground_state": {"method": "r²SCAN", "program": "our DFT code", "energy_above_hull_meV_per_atom": 0, "magnetic_order": "none"}, "notes_on_the_results": {"notes": ["VASP then relaxed the perfect cell and five of the defect's structures in HSE06, on the same lattice. The perfect cell's atoms moved by up to 0.05 Å, which gained 0.19 eV, and the defect's structures were given the same moves beforehand. The valence-band top is the perfect cell's highest level, moved by r²SCAN's step from its k-point to the true top. The gap of 4.10 eV is HSE06's by our DFT code on r²SCAN's structure, plus the 0.03 eV by which relaxing widened it at the cell's k-point.", "With r²SCAN, VASP also relaxed the states that are stable or nearly so in a larger supercell, of 168 atoms whose images lie 12.8 Å apart, and corrected them likewise. That changed their energies by +0.02 eV at +1, +0.01 eV at 0, +0.05 eV at −1 and +0.11 eV at −2. HSE06 wasn't run in that cell, and its energies at those charges are given the same changes.", "As the Fermi level rises through the gap, the defect's charge goes from +1 to 0, then −1, then −2. (+1/0) lies 3.00 eV above the valence-band top and 1.10 eV below the conduction-band bottom. (0/−1) lies 3.57 eV above the valence-band top and 0.53 eV below the conduction-band bottom. (−1/−2) lies 3.58 eV above the valence-band top and 0.52 eV below the conduction-band bottom.", "Counting from the valence-band top, the study from r²SCAN's energies, in HSE06's gap of 4.07 eV on r²SCAN's structure, has (+1/0) at 3.14 eV; (0/−1) at 3.56 eV; (−1/−2) at 3.60 eV.", "At a charge of +1, it has 5 O at 1.70 to 2.07 Å, where Nb had 5 O at 1.78 to 2.12 Å. At a charge of 0, with one unpaired electron and 74% of the atoms' spin on one Mo, it has 5 O at 1.70 to 2.08 Å, where Nb had 5 O at 1.78 to 2.12 Å. At a charge of −1, with two unpaired electrons and 76% of the atoms' spin on one Mo, it has 6 O at 1.82 to 2.16 Å, where Nb had 6 O at 1.78 to 2.22 Å. At a charge of −2, with three unpaired electrons and 74% of the atoms' spin on one Mo, it has 6 O at 1.97 to 2.14 Å, where Nb had 6 O at 1.78 to 2.22 Å.", "The defect's own relaxation in HSE06 gained 0.02 eV at +1, 0.02 eV at 0, 0.09 eV at −1, 0.07 eV at −2 and 0.07 eV at −3.", "At a charge of 0 the defect can capture a hole from the valence-band top, which frees 3.00 eV. The atoms then move, by 1.8 amu^½ Å in mass-weighted distance, and give 0.97 eV to phonons, so the emission peaks at 2.02 eV. Of that relaxation, 0.32 eV is the correction for the cell's size, mostly for the ions' polarisation beyond it. The motion and its forces are only those within the cell. By the forces that set off that motion, the phonons' mean energy is 84 meV, and so the Huang–Rhys factor is 12. That makes the band 0.67 eV wide at half its height in the cold, and 0.70 eV at 300 K. The two states' parabolas cross 1.1 eV up, which is the classical barrier to capture without light. Any error in HSE06's gap passes into these energies. Stiff modes rule the phonons' mean energy, so the Huang–Rhys factor is a lower bound. In our one test, HSE06 put the emission of C in GaN 0.6 eV too low.", "The charge −1 is stable by only 0.01 eV, which is within this method's error, so it may not be stable at all. In such a compound of Nb, HSE06's gap may be too wide as well as too narrow, and the levels' depths err with it."]}, "run_times": {"this_property": ["Our DFT code, r²SCAN single point (14 atoms, 60 k-points): 4 s on 4 vCPUs (AMD EPYC).", "Our DFT code, HSE06 single point with band energies (14 atoms, 36 k-points, bands at 7 k-points): 54 s on 16 vCPUs (AMD EPYC).", "Our DFT code, r²SCAN single point with band energies (14 atoms, 120 k-points, bands at 4 k-points): 5 s on 4 vCPUs (AMD EPYC).", "Our DFT code, r²SCAN DFPT Γ-point phonons, permittivity and Born charges with their ground state (14 atoms, 60 k-points, 60-point k-mesh for the density and further k-points of its own for the field's response): 16 s on 16 vCPUs (AMD EPYC).", "pydefect, finite-size charge corrections, 50 runs: 2 to 4 s each on 4 vCPUs, summing to 1.8 min.", "Its runs, timed or not, include those on the perfect crystal, and the semilocal search for the defect's structures."]}}